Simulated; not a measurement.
{"formula": "SrFeGe3", "space_group": "I4mm", "property": "magnetocrystalline anisotropy and orbital moments", "method": {"name": "r²SCAN with spin–orbit coupling, in the projected form, by second variation, summed by tetrahedra", "program": "dft", "known_error": "On 20 ferromagnetic metals in our tests, given their measured structures and orders, it had the measured easy direction for 16 and the anisotropy constant within a factor of two for 10, but another order can reverse its sign. r²SCAN has no unique form for spins that can tilt. On 60 random magnets with small cells, in the DFT code but with smearing, older PAW data and coarser k-meshes, the spin–orbit part in its multicollinear form, which we trust less, differed from the projected form's by a median of 21%, and had the other sign for 6. In the projected form, second variation came within 10% of self-consistent runs for 56 of the 58 of those that had both."}, "notes": ["The anisotropy is for 0 K, and includes the dipolar energy. We haven't tested the orbital moments against measurements.", "An element's sites are numbered as they come in the structure.", "The remaining notes are on the crystal's structure and ground state.", "r²SCAN puts the magnetic metals Cr, Fe and Co too low in energy beside many of their compounds, so one that has been made can seem unstable, most of all where that element is among its competing phases.", "r²SCAN can give a metal moments that are too large, or that the real one lacks, and can choose the wrong order."], "structure": {"cell": {"a": 4.454, "c": 10.042}, "sites": [["Sr", "2a", 0, 0, 0], ["Fe", "2a", 0, 0, 0.3461], ["Ge", "2a", 0, 0, 0.5846], ["Ge", "4b", 0, 0.5, 0.2454]], "relaxed_in": "r²SCAN", "starting_structure": "a calculated one from the Alexandria database"}, "values": {"anisotropy_constant_MJ_per_m3": -1.24, "anisotropy_energy_meV_per_magnetic_atom": -0.77, "easy_plane_at_right_angles_to": "c", "direction_is_clear_of_the_k_point_error": true, "orbital_moments_μB": {"spins along c": {"Fe": 0.052}, "spins along a": {"Fe": 0.082}}}, "ground_state": {"method": "r²SCAN", "program": "dft", "energy_above_hull_meV_per_atom": 142, "magnetic_order": "antiferromagnetic"}, "notes_on_the_results": {"notes": ["In the calculated order, spins are parallel out to 4.45 Å, and opposed in all of the Fe–Fe pairs at 5.93 Å and in none at 6.30 Å. The real crystal's pattern can be another.", "Spin–orbit coupling is added to the collinear state by second variation. In r²SCAN the spin moments within atomic spheres are Fe ±2.20, Ge1 ±0.07, Ge2 ±0.05 μB.", "The spins lie in the plane at right angles to c. Along c they cost 0.77 meV per magnetic atom more, so K = −1.24 MJ/m³, to within about 0.13 from the k-points and how they are summed.", "In meV per magnetic atom, the energy along a less that along c is made of −0.59 from spin–orbit coupling in second variation with smearing, −0.16 from removing the smearing and −0.02 from the dipolar fields between the atoms (without a sample's shape). Half the change in each element's spin–orbit energy is Sr +0.00, Fe −0.33, Ge −0.25. That splits what two elements cause together equally between them, and would add up to the first part if second order were exact.", "Orbital moments are means over a site's atoms, projected on orthogonalised (Löwdin) atomic orbitals, in second variation, and positive where parallel to the atom's spin.", "The dipolar part is summed over the spin density of the run without spin–orbit coupling. It leaves out each atom's field on itself, taking an atom to be all the points that lie nearest to it.", "In its projected form, r²SCAN sees the spin density only along the direction that is being tested, so a tilt of the spins away from that direction has no exchange field.", "The finest k-mesh has 5,832 points. The directions' energies are summed on it by tetrahedra, which have no smearing but converge more slowly with the k-mesh. The density, the spin and orbital moments and the elements' shares have a Gaussian smearing of 0.1 eV. The PAW data and the cutoff, of 561 eV, are the defaults of the DFT code.", "The remaining notes are on the crystal's structure and ground state.", "Against the structure on which the magnetic orders were first compared, the lowest one's relaxation shifts atoms by up to 0.07 Å."]}, "run_times": {"this_property": ["r²SCAN single point (10 atoms, 216 k-points, spin-polarised): 31 s on 4 vCPUs (Intel Xeon).", "NumPy and SciPy, dipolar sum over the spin density: 5 s on 4 vCPUs (Intel Xeon).", "r²SCAN single point with force-theorem magnetic anisotropy, continued from the converged state, 2 runs (10 atoms, 216 k-points, spin-polarised): 4.5 min (1,728-point k-mesh for the non-self-consistent bands) and 13 min (5,832-point k-mesh for the non-self-consistent bands) on 4 vCPUs (Intel Xeon).", "Together these used 71 vCPU-minutes."]}}